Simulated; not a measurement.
{"formula": "MgZnSe2", "space_group": "Pmn2_1", "property": "point defect", "of": {"defect": "Mg on Zn's site"}, "method": {"name": "DD-RSH-CAM supercell at one k-point, with the atoms held where r²SCAN+rVV10 left them after a search in PBEsol, and corrected for its size", "program": "VASP 6.6.1, with our DFT code for the band gap and the permittivities, and pydefect 0.10.1 for the correction", "known_error": "This sort of defect wasn't checked systematically, but donors' levels deeper than 0.1 eV were 0.4 eV from measured ones on average, and anion vacancies' 0.2 eV."}, "notes": ["Charges from +2 to −2 were calculated, in a supercell of 48 atoms whose images lie 9.8 Å apart. There, at one mean-value k-point, away from Γ, VASP relaxed 17 defect structures with PBEsol, and then, with r²SCAN+rVV10, the best at each charge that the defect held. A relaxation stops, often at its first step in the second functional, once it is predicted to gain under 4 meV more in the first or 8 meV in the second, and that gain is counted. One that runs out of steps may have up to 50 meV left. The size correction (after Kumagai and Oba) uses a static permittivity of 7.6 to 8.2 by axis.", "An electron that might trap itself beside it wasn't sought. Only the nearest neighbours are listed, so longer bonds may be left out.", "The remaining notes are on the crystal's structure and ground state.", "The gap in r²SCAN+rVV10 is typically 20 to 30% too narrow, by our tests."], "caution": "Some of these results are doubtful; see the notes after them.", "structure": {"cell": {"a": 4.079, "b": 7.131, "c": 6.657}, "sites": [["Mg", "2a", 0, 0.0864, 0], ["Zn", "2a", 0, 0.4209, 0.499], ["Se", "2a", 0, 0.0958, 0.6168], ["Se", "2a", 0, 0.4262, 0.129]], "relaxed_in": "r²SCAN+rVV10", "starting_structure": "a calculated one from the Alexandria database"}, "values": {"host_band_gap_eV": 3.81, "stable_charges": [0], "transition_levels": []}, "ground_state": {"method": "r²SCAN+rVV10", "program": "our DFT code", "energy_above_hull_meV_per_atom": 27, "magnetic_order": "none"}, "notes_on_the_results": {"notes": ["VASP then ran DD-RSH-CAM on two of the defect's structures and on the perfect cell, with the atoms held. Those are the states that were stable in r²SCAN or might become so, and the hybrid hasn't tested any other charge. The valence-band top is the perfect cell's highest level, moved by r²SCAN's step from its k-point to the true top, and the gap of 3.8 eV is DD-RSH-CAM's by our DFT code. DD-RSH-CAM's share of exact exchange falls from 100% at short range to 19% at long range, which is the inverse of the crystal's electronic permittivity, and is half way between at 0.4 Å.", "The defect is neutral at every Fermi level, with no level found in the gap. No positive state was found to be stable in the gap (though the crossing (+2/0) lies only 0.30 eV inside the valence band). No negative state was found to be stable in the gap.", "Counting from the valence-band top, the study from r²SCAN+rVV10's energies, in HSE06's gap of 3.0 eV, has no level in the gap.", "At a charge of 0, it has 4 Se at 2.54 to 2.58 Å, where Zn had 4 Se at 2.46 Å.", "Another form of this crystal is 3 meV per atom lower, so this one may be unstable to a distortion that this supercell can't hold."]}, "run_times": {"this_property": ["Our DFT code, r²SCAN DFPT permittivity and Born charges with their ground state (8 atoms, 90 k-points, further k-points of its own for the field's response): 33 s on 16 vCPUs (AMD EPYC).", "Our DFT code, RPA@r²SCAN dielectric matrix at one q-point with its ground state (8 atoms, 2 k-points, 808 empty bands, 150 eV screening cutoff): 12 s on 16 vCPUs (AMD EPYC).", "Our DFT code, DD-RSH-CAM single point (8 atoms, 54 k-points): 55 s on 16 vCPUs (AMD EPYC).", "Our DFT code, r²SCAN single point, 2 runs (8 atoms): 9 s (54 k-points) and 15 s (192 k-points) on 4 vCPUs (AMD EPYC).", "Our DFT code, r²SCAN single point with band energies, 3 runs (8 atoms): from 8 s (54 k-points, bands at 4 k-points) to 15 s (108 k-points, bands at 4 k-points) on 4 vCPUs (AMD EPYC), summing to 37 s.", "Our DFT code, HSE06 single point (8 atoms, 54 k-points): 28 s on 16 vCPUs (AMD EPYC).", "Our DFT code, r²SCAN DFPT Γ-point phonons, permittivity and Born charges with their ground state (8 atoms, 90 k-points, further k-points of its own for the field's response): 63 s on 16 vCPUs (AMD EPYC).", "pydefect, finite-size charge corrections, 17 runs: 2 to 3 s each on 4 vCPUs (AMD EPYC), summing to 35 s.", "Its runs, timed or not, include those on the perfect crystal, and the semilocal search for the defect's structures."]}}